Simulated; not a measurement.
{"formula": "TmCo4B", "space_group": "P6/mmm", "property": "orbital make-up of the electronic states", "method": {"name": "r²SCAN, with Löwdin's projections of the states", "program": "our DFT code", "known_error": "In our tests on 61 crystals, our DFT code and VASP agreed within 0.05 eV on a centre and 1 point on a share nine times in ten, but another choice of orbitals often changes a share by 10 to 60% of itself, and typically moves a centre by 0.1 eV, or by 0.3 for an early metal's d and 0.7 for a metal's p."}, "notes": ["Our DFT code projects the states on free atoms' orbitals, made orthogonal by Löwdin's method, and our own script averages over energy, so counts and shares are approximate.", "A shell's centre is the mean energy of the middle 80% of its filled states, over all its element's atoms, and its marks are the means around their 10% and 90% points. Its count includes its share of the bonds, so a formally empty shell has one too.", "Energies are from the Fermi level, and states are counted down to −12 eV, or −17 for Tm 5d and B 2p. A shell may have gaps between its marks, so its centre is a mean and needn't be a level. Weight in a distant band can pull a mark far out, and the centre too.", "Densities of states are of both spins, and are converged to about 5%, except beside narrow peaks and in dips. Those at the Fermi level are averaged over about 0.1 eV, so beside a steep edge they take in its tail.", "The rest of the states lies in shells that aren't named, such as most elements' outer s, or in no orbital, as between the atoms. Most metals' empty p shells aren't projected on, so their neighbours' counts and shares take in part of that weight.", "The d shell of Tm is wide enough to take in part of the neighbours' states, so its weight in the filled states and at the Fermi level can be too high.", "The remaining notes are on the crystal's structure and ground state.", "Tm is calculated as trivalent, with its 4f electrons held in the core, so their moment and levels are left out. Its PAW file is pslibrary's, regenerated with an added f projector that was set by agreement with VASP.", "r²SCAN puts the magnetic metals Cr, Fe and Co too low in energy beside many of their compounds, so one that has been made can seem unstable, most of all where that element is among its competing phases.", "r²SCAN can give a metal moments that are too large, or that the real one lacks, and can choose the wrong order."], "caution": "The crystal's structure or ground state is in some doubt; see the notes after the results.", "structure": {"cell": {"a": 4.97, "c": 6.744}, "sites": [["Tm", "1a", 0, 0, 0], ["Tm", "1b", 0, 0, 0.5], ["Co", "2c", "1/3", "2/3", 0], ["Co", "6i", 0.5, 0, 0.2856], ["B", "2d", "1/3", "2/3", 0.5]], "relaxed_in": "r²SCAN", "starting_structure": "a calculated one from the Materials Project"}, "values": {"filled_shells": {"Tm 5d": {"electrons_per_atom": 2.3, "centre_eV": -2.93, "lower_mark_eV": -6.4, "upper_mark_eV": -0.8}, "Co 3d": {"electrons_per_atom": 7.8, "centre_eV": -2.51, "lower_mark_eV": -4.5, "upper_mark_eV": -0.8}, "B 2p": {"electrons_per_atom": 2.7, "centre_eV": -4.3, "lower_mark_eV": -6.6, "upper_mark_eV": -1.5}}, "states_at_the_fermi_level_per_eV_per_atom": 0.58, "mean_states_per_eV_per_atom_in_ranges_from_the_fermi_level": {"−1.5 to 0 eV": 0.96, "−0.3 to 0 eV": 0.65, "0 to 0.3 eV": 0.72, "0 to 1.5 eV": 0.77}, "shares_at_the_fermi_level_percent": {"Co 3d": 74, "Tm 5d": 8, "B 2p": 7, "the rest": 11}, "states_at_the_fermi_level_per_eV_per_atom_of_its_element": {"Tm 5d": 0.28, "Co 3d": 0.65, "B 2p": 0.23}}, "ground_state": {"method": "r²SCAN", "program": "our DFT code", "energy_above_hull_meV_per_atom": 46, "magnetic_order_without_4f_moments": "ferromagnetic", "kind_of_order_is_decided_in_this_method": false}, "notes_on_the_results": {"notes": ["Within 1.5 eV of the Fermi level the density of states, per eV and atom and averaged over about 0.1 eV, is highest (1.65) at the lower end of that range. Within 1.5 eV of the Fermi level it is lowest (0.54) at the upper end of that range.", "The remaining notes are on the crystal's structure and ground state.", "The magnetic order is undecided, since no other order was obtained on this structure.", "A distortion to a lower symmetry strains the crystal by up to 1.3% and shifts atoms by up to 0.04 Å, which is averaged out in the structure that is given."]}, "run_times": {"this_property": ["Our DFT code, r²SCAN single point with density of states (12 atoms, 384 k-points, 2,250-point k-mesh for the density of states, spin-polarised): 90 s on 16 vCPUs (AMD EPYC)."]}}